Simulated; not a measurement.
{"formula": "Y3Fe4B4C3", "space_group": "I4/mmm", "property": "altermagnetism and spin splitting", "method": {"name": "r²SCAN", "program": "dft", "known_error": "Its classing of a given order agreed with a second analysis for all 137 antiferromagnets in our tests, so it is as sure as the calculated order and structure."}, "notes": ["The remaining notes are on the crystal's structure and ground state.", "r²SCAN puts the magnetic metals Cr, Fe and Co too low in energy beside many of their compounds, so one that has been made can seem unstable, most of all where that element is among its competing phases.", "r²SCAN can give a metal moments that are too large, or that the real one lacks, and can choose the wrong order."], "structure": {"cell": {"a": 3.513, "c": 27.269}, "sites": [["Y", "2a", 0, 0, 0], ["Y", "4e", 0, 0, 0.2974], ["Fe", "8g", 0, 0.5, 0.1022], ["B", "4e", 0, 0, 0.1535], ["B", "4e", 0, 0, 0.4461], ["C", "2b", 0, 0, 0.5], ["C", "4e", 0, 0, 0.2072]], "relaxed_in": "r²SCAN", "starting_structure": "a calculated one from the Open Quantum Materials Database"}, "values": {"is_altermagnet": false, "largest_spin_moment_within_a_sphere_μB": 2.35, "best_other_order_less_best_altermagnet_meV_per_magnetic_atom": -339}, "ground_state": {"method": "r²SCAN", "program": "dft", "energy_above_hull_meV_per_atom": 59, "magnetic_order": "antiferromagnetic"}, "notes_on_the_results": {"notes": ["In the calculated order, spins are parallel out to 5.56 Å, and opposed in all of the Fe–Fe pairs at 5.57 Å and in all at 6.10 Å. The real crystal's pattern can be another.", "It isn't an altermagnet, since a translation takes one spin's atoms to the other's, which makes the two spins' bands the same at every k-point. Of the orders that were searched, the best altermagnet lies 339 meV per Fe higher. That compares the best order of each sort on the structure and k-points of the search's rougher runs, and so leaves out what each gains by relaxing."]}}